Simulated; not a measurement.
{"formula": "CaGe2O5", "space_group": "Pbam", "property": "point defect", "of": {"defect": "interstitial Ca"}, "method": {"name": "HSE06 supercell at one k-point, with the atoms held where r²SCAN left them after a search in PBEsol, and corrected for its size", "program": "VASP 6.6.1, with our DFT code for the band gap and the permittivities, and pydefect 0.10.1 for the correction", "known_error": "This sort of defect wasn't checked systematically, but donors' levels deeper than 0.1 eV were 0.3 eV from measured ones on average, and anion vacancies' 0.5 eV."}, "notes": ["Charges from +2 to 0 were calculated, in a supercell of 128 atoms whose images lie 11.4 Å apart. There, at one mean-value k-point, away from Γ, VASP relaxed six defect structures with PBEsol, and then, with r²SCAN, the best at each charge that the defect held. A relaxation stops, often at its first step in the second functional, once it is predicted to gain under 4 meV more in the first or 8 meV in the second, and that gain is counted. One that runs out of steps may have up to 50 meV left. The size correction (after Kumagai and Oba) uses a static permittivity of 9.2 to 10.8 by axis.", "Only its likeliest places were calculated, so a lower one may have been missed. Only the nearest neighbours are listed, so longer bonds may be left out.", "The remaining notes are on the crystal's structure and ground state.", "The measured crystal that matches it was made under high pressure, and may be only metastable at normal pressure.", "The gap in r²SCAN is typically 20 to 30% too narrow, by our tests."], "caution": "Some of these results are doubtful; see the notes after them.", "structure": {"cell": {"a": 7.314, "b": 8.294, "c": 5.722}, "sites": [["Ca", "4g", 0.1352, 0.3337, 0], ["Ge", "4e", 0, 0, 0.2466], ["Ge", "4h", 0.1086, 0.6458, 0.5], ["O", "4f", 0, 0.5, 0.2918], ["O", "4g", 0.1573, 0.0552, 0], ["O", "4h", 0.1567, 0.0719, 0.5], ["O", "8i", 0.1057, 0.7926, 0.2602]], "relaxed_in": "r²SCAN", "starting_structure": "a measured one from the Crystallography Open Database"}, "values": {"host_band_gap_eV": 4.88, "stable_charges": null, "transition_levels": [{"charges": "+2/+1", "above_valence_band_eV": null, "below_conduction_band_eV": null}, {"charges": "+1/0", "above_valence_band_eV": null, "below_conduction_band_eV": null}]}, "ground_state": {"method": "r²SCAN", "program": "our DFT code", "energy_above_hull_meV_per_atom": 0, "magnetic_order": "none"}, "notes_on_the_results": {"notes": ["VASP then ran HSE06 on two of the defect's structures and on the perfect cell, with the atoms held. Those are the states that were stable in r²SCAN or might become so, and the hybrid hasn't tested any other charge. The valence-band top is the perfect cell's highest level, moved by r²SCAN's step from its k-point to the true top, and the gap of 4.9 eV is HSE06's by our DFT code.", "As the Fermi level rises through the gap, the defect's charge seems to go from +2 to +1, then 0. (+2/+1) isn't settled: at a charge of +1, the study in r²SCAN, with self-interaction taken out, traps its electron, and the hybrid binds it less than that study does, and by under 0.6 eV if at all, on a structure from that study. (+1/0) isn't settled: at a charge of +1, the study in r²SCAN, with self-interaction taken out, traps its electron, and the hybrid binds it less than that study does, and by under 0.6 eV if at all, on a structure from that study. It isn't known whether the defect can turn negative.", "Counting from the valence-band top, the study from r²SCAN's energies, in the same gap, has (+2/+1) at 3.73 eV; (+1/0) not settled. That study's energy at a charge of +1 isn't plain r²SCAN's, whose self-interaction tends to spread a carrier. The trapped electron's energy is taken from its orbital, as calculated in the same structure without that carrier. Not all of that study's levels are settled.", "At a charge of +2, it has 8 O at 2.20 to 2.59 Å and 2 Ge at 2.40 to 2.52 Å.", "With self-interaction taken out, the study in r²SCAN traps an electron 1.15 eV from the conduction-band bottom, at a charge of +1. Methods can differ by half an eV or more on such a carrier, even on one structure.", "These further numbers aren't settled. A state at a charge of +1 isn't counted, since a carrier is bound less than in r²SCAN with its self-interaction taken out. If it is counted, then by HSE06's own states, at +2 and +1, (+2/+1) lies 0.57 eV below the conduction-band bottom.", "HSE06 often makes so wide a gap too narrow, by a few tenths of an eV or, in the widest, by over 2 eV, so levels may lie further from one edge or both than is given, and one just inside the true gap may be missed."]}, "run_times": {"this_property": ["Our DFT code, r²SCAN single point (32 atoms, 24 k-points): 15 s on 4 vCPUs (AMD EPYC).", "Our DFT code, HSE06 single point with band energies (32 atoms, 16 k-points, bands at 1 k-point): 75 s on 16 vCPUs (AMD EPYC).", "Our DFT code, r²SCAN single point with band energies (32 atoms, 60 k-points, bands at 4 k-points): 20 s on 4 vCPUs (AMD EPYC).", "Our DFT code, r²SCAN DFPT Γ-point phonons, permittivity and Born charges with their ground state (32 atoms, 24 k-points, further k-points of its own for the field's response): 90 s on 16 vCPUs (AMD EPYC).", "pydefect, finite-size charge corrections, 14 runs: 2 to 4 s each on 4 vCPUs, summing to 39 s.", "Its runs, timed or not, include those on the perfect crystal, and the semilocal search for the defect's structures."]}}